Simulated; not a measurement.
{"material": "amorphous Hf₃₈Al₂₉Y₂₆Zr₇ oxide", "family": "amorphous high-κ oxides", "design": {"base": "Hf", "second": "Y", "second_percent": 26, "third": "Zr", "third_percent": 7, "fourth": "Al", "fourth_percent": 29, "nitrogen": 0}, "nominal_atomic_percent": {"Al": 10.64, "Hf": 13.94, "O": 63.3, "Y": 9.54, "Zr": 2.57}, "method": "One cell of this glass, which learned potentials quenched from the melt and DFT then relaxed. One cell's values scatter about the glass's. Springs kept the hot anions from pairing. So fast a quench leaves more disorder than a real glass has, and the composition may really crystallise or unmix. VASP then calculated the cells in r²SCAN+rVV10 at one k-point, without spin. A cell counts as relaxed if no force is over 0.15 eV/Å. A learned potential proposes how the ions follow a strain or a field, and directions in which it slides are pinned. That can leave one cell's modulus a fifth too high. The moduli are Voigt's averages, an upper bound. Neighbours are counted within 1.32 times the cation's usual distance to its three nearest anions, and their means are over the cations. The mean bond length averages each kind of bond's median. The formation energy is from the elements' crystals and molecules, whose runs had their own cutoff and k-meshes, with no correction. The electrons' responses are plain r²SCAN's. The spectrum is of independent electrons on a finer mesh, with the empty bands raised by HSE06's shift. Tauc's line is fitted where α is 30,000 to 200,000 per cm, and no gap is given where it ends well below the cells' lowest transitions. The index is at 633 nm, from ε∞ in a finite field, with that spectrum's dispersion.", "check_against_measurements": {"summary": "Against measurements on dense films and bulk glasses of oxides and oxynitrides, this method's mean error, and its root-mean-square error in a change, were: density 1% low and 5% (45 cases); Young's modulus 18% low and 21% (29 cases); index 1% high and 3% (34 cases); dielectric constant κ 3% low and 37% (76 cases); Tauc gap 13% low and 23% (31 cases, and 1 with no value). Over amorphous materials of all sorts, they were 1% high and 2% for 50 bond lengths, and 1% high and 13% for 53 coordination numbers. No formation energy or thermal conductivity was compared.", "properties": {"density": {"bar": "met", "least_change_taken_as_resolved": "12%"}, "Young's modulus": {"bar": "missed, with an error in a change of 21% (23% among films), against a bar of 11% and 64% for predicting no change", "least_change_taken_as_resolved": "26%"}, "refractive index": {"bar": "missed, with an error in a change of 4.1% among films, against a bar of 3.5% and 19% for predicting no change", "least_change_taken_as_resolved": "7%"}, "dielectric constant κ": {"bar": "missed, with an error in a change of 37% (45% among films), against a bar of 15% and 90% for predicting no change", "least_change_taken_as_resolved": "57%"}, "Tauc gap": {"bar": "missed, with an error in a change of 23%, against a bar of 9% and 39% for predicting no change", "least_change_taken_as_resolved": "26%"}, "mean bond length": {"bar": "missed, with an error in a change of 2.7% among films, against a bar of 2% and 22% for predicting no change", "least_change_taken_as_resolved": "4%"}, "mean coordination number": {"bar": "missed, with an error in a change of 13% (15% among films), against a bar of 10% and 69% for predicting no change", "least_change_taken_as_resolved": "17%"}}}, "atoms_in_the_cell": {"Al": 10, "Hf": 14, "O": 62, "Y": 10, "Zr": 2}, "density_g_per_cm3": 6.647, "youngs_modulus_gpa": 125.645, "mean_coordination": 5.944, "mean_bond_length_angstrom": 2.114, "formation_energy_ev_per_atom": -3.624, "bulk_modulus_gpa": 113.658, "shear_modulus_gpa": 47.746, "failures": [], "structure_from_the_learned_potential": {"cubic_cell_side_angstrom": 10.665, "positions_angstrom": {"Al": [[8.582, 2.885, 9.367], [0.809, 6.456, 6.741], [3.342, 5.387, 2.652], [0.309, 9.063, 6.514], [6.478, 9.538, 2.576], [4.504, 7.752, 1.735], [1.759, 7.305, 3.938], [3.315, 1.554, 9.715], [5.408, 4.077, 4.725], [8.532, 5.347, 7.001]], "Hf": [[9.526, 8.431, 4.033], [6.243, 4.854, 8.915], [8.904, 4.459, 3.474], [5.219, 1.859, 7.002], [7.465, 8.183, 10.404], [7.505, 1.173, 4.56], [2.421, 3.784, 5.069], [4.087, 6.845, 6.535], [2.031, 0.756, 7.208], [9.092, 5.265, 0.022], [10.609, 8.843, 9.511], [0.882, 3.451, 0.883], [3.998, 9.595, 4.712], [10.06, 3.201, 6.28]], "O": [[9.714, 10.327, 3.195], [6.443, 8.03, 1.462], [0.736, 1.667, 1.862], [6.912, 0.379, 6.531], [8.602, 9.121, 8.872], [2.041, 2.756, 10.091], [2.118, 5.528, 4.017], [10.337, 4.921, 1.925], [0.528, 5.174, 10.108], [5.34, 8.427, 5.921], [2.504, 0.063, 9.156], [5.862, 2.473, 1.82], [9.338, 1.38, 5.614], [5.826, 0.247, 3.632], [0.476, 7.786, 7.809], [2.421, 2.113, 4.096], [10.288, 5.236, 6.886], [2.315, 5.565, 6.802], [6.149, 2.451, 5.123], [7.564, 8.852, 3.814], [2.981, 7.941, 5.053], [1.322, 10.29, 5.63], [5.024, 0.627, 8.954], [9.683, 2.402, 8.068], [7.218, 3.571, 10.47], [0.099, 3.567, 4.396], [8.375, 4.171, 5.667], [0.465, 7.934, 2.848], [0.515, 7.554, 5.332], [2.924, 10.335, 3.143], [2.402, 4.771, 1.3], [8.521, 2.315, 3.172], [7.238, 10.422, 1.181], [0.283, 10.312, 7.892], [4.8, 4.321, 10.285], [5.137, 5.807, 5.138], [2.857, 7.208, 2.355], [7.962, 5.234, 1.707], [3.832, 0.347, 6.29], [6.077, 8.624, 9.015], [4.036, 8.886, 0.468], [8.492, 4.636, 8.681], [3.465, 2.382, 8.127], [10.605, 10.323, 0.17], [3.361, 8.192, 7.883], [4.181, 3.466, 5.994], [6.732, 4.528, 3.571], [4.093, 3.924, 3.433], [4.624, 5.646, 8.073], [9.491, 7.369, 0.033], [3.778, 1.062, 0.696], [7.141, 6.25, 10.154], [6.433, 3.033, 8.031], [9.662, 3.112, 0.134], [8.765, 6.476, 4.051], [7.269, 6.47, 7.187], [9.249, 9.135, 6.004], [4.963, 6.016, 2.045], [1.555, 8.282, 10.522], [5.011, 8.564, 3.235], [1.356, 2.526, 6.495], [8.151, 1.188, 9.723]], "Y": [[0.462, 1.159, 4.047], [2.865, 4.518, 9.011], [4.115, 1.651, 2.81], [9.265, 0.924, 1.263], [6.207, 1.373, 10.639], [7.181, 8.616, 6.985], [6.534, 6.8, 3.746], [2.025, 10.136, 1.08], [1.025, 6.636, 1.116], [8.856, 0.454, 7.719]], "Zr": [[6.123, 4.362, 1.422], [4.171, 9.333, 9.193]]}}, "structure_relaxed_by_dft": {"cubic_cell_side_angstrom": 10.648, "positions_angstrom": {"Al": [[8.552, 2.883, 9.345], [0.804, 6.446, 6.718], [3.335, 5.38, 2.636], [0.328, 9.058, 6.508], [6.465, 9.507, 2.579], [4.502, 7.74, 1.729], [1.759, 7.31, 3.919], [3.318, 1.556, 9.697], [5.403, 4.052, 4.713], [8.5, 5.338, 6.986]], "Hf": [[9.508, 8.425, 4.045], [6.227, 4.857, 8.902], [8.89, 4.448, 3.471], [5.221, 1.852, 6.977], [7.458, 8.182, 10.401], [7.514, 1.138, 4.545], [2.409, 3.794, 5.058], [4.079, 6.83, 6.521], [2.04, 0.771, 7.208], [9.07, 5.256, 0.021], [10.596, 8.822, 9.493], [0.872, 3.441, 0.88], [3.998, 9.581, 4.709], [10.044, 3.2, 6.277]], "O": [[9.651, 10.332, 3.21], [6.455, 7.989, 1.486], [0.737, 1.655, 1.854], [6.906, 0.368, 6.513], [8.592, 9.104, 8.859], [2.031, 2.737, 10.074], [2.107, 5.529, 3.993], [10.32, 4.903, 1.922], [0.526, 5.159, 10.086], [5.338, 8.398, 5.898], [2.498, 0.065, 9.15], [5.882, 2.453, 1.832], [9.325, 1.384, 5.608], [5.807, 0.231, 3.629], [0.489, 7.774, 7.792], [2.419, 2.112, 4.092], [10.254, 5.241, 6.863], [2.308, 5.545, 6.76], [6.153, 2.43, 5.097], [7.543, 8.853, 3.846], [2.976, 7.927, 5.041], [1.331, 10.281, 5.625], [5.011, 0.64, 8.933], [9.676, 2.407, 8.066], [7.21, 3.578, 10.449], [0.113, 3.57, 4.395], [8.352, 4.161, 5.655], [0.462, 7.955, 2.837], [0.516, 7.554, 5.316], [2.918, 10.311, 3.137], [2.397, 4.762, 1.282], [8.518, 2.32, 3.175], [7.225, 10.37, 1.168], [0.297, 10.301, 7.888], [4.787, 4.273, 10.268], [5.113, 5.778, 5.129], [2.849, 7.206, 2.347], [7.952, 5.217, 1.711], [3.839, 0.353, 6.275], [6.064, 8.61, 9.012], [4.048, 8.879, 0.469], [8.474, 4.636, 8.666], [3.452, 2.372, 8.101], [10.585, 10.291, 0.181], [3.344, 8.209, 7.833], [4.178, 3.441, 5.976], [6.725, 4.524, 3.57], [4.091, 3.924, 3.416], [4.588, 5.663, 8.092], [9.476, 7.36, 0.034], [3.78, 1.071, 0.695], [7.127, 6.244, 10.143], [6.438, 3.04, 8.006], [9.641, 3.105, 0.127], [8.755, 6.475, 4.055], [7.226, 6.452, 7.179], [9.243, 9.133, 6.014], [4.947, 6.003, 2.026], [1.573, 8.258, 10.489], [4.998, 8.543, 3.231], [1.355, 2.533, 6.485], [8.131, 1.184, 9.712]], "Y": [[0.464, 1.164, 4.04], [2.845, 4.509, 9.017], [4.114, 1.643, 2.814], [9.245, 0.928, 1.25], [6.187, 1.364, 10.629], [7.166, 8.611, 6.977], [6.524, 6.791, 3.755], [2.022, 10.12, 1.081], [1.014, 6.624, 1.114], [8.855, 0.452, 7.706]], "Zr": [[6.113, 4.349, 1.426], [4.157, 9.319, 9.171]]}}, "run_times": ["melt and quench on the learned potential PET-MAD-S 1.6 (with VASP's single points, to correct its pressure), 6 runs (98 to 101 atoms): 3,871 to 8,165 s each on 4 vCPUs (AMD EPYC, Intel Xeon).", "r²SCAN+rVV10 relaxation in VASP, 6 runs (98 to 101 atoms): 245 to 1,233 s each on 16 vCPUs (AMD EPYC, Intel Xeon).", "r²SCAN response to a field in VASP, 4 runs (98 to 101 atoms): 1,308 to 1,994 s each on 16 vCPUs (AMD EPYC, Intel Xeon).", "r²SCAN+rVV10 force constants in VASP, 4 runs (98 to 101 atoms): 486 to 1,108 s each on 16 vCPUs (AMD EPYC, Intel Xeon).", "r²SCAN+rVV10 elastic constants in VASP, 6 runs (98 to 101 atoms): 855 to 1,804 s each on 16 vCPUs (AMD EPYC, Intel Xeon).", "HSE06 levels in VASP, 4 runs (98 to 101 atoms): 182 to 330 s each on 16 vCPUs (AMD EPYC, Intel Xeon).", "r²SCAN optical spectrum in VASP, 4 runs (98 to 101 atoms): 475 to 1,458 s each on 16 vCPUs (AMD EPYC, Intel Xeon)."]}